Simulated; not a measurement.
{"formula": "La2AgGa4Al3", "space_group": "P-4m2", "property": "optical response and colour of a metal", "method": {"name": "r²SCAN", "program": "dft", "known_error": "In our tests on 21 metals, its reflectance near 633 nm missed the measured one by 4 percentage points in the median, but by 19 to 28 in copper, TiN and AuAl₂, and in an earlier test by 38 in VN."}, "notes": ["The spectrum is that of independent particles, without local fields or spin–orbit coupling. The free electrons' damping isn't calculated, but taken as 0.1 eV. The transitions between bands are smeared by 0.1 eV, and their lifetimes, which would smooth peaks and dips, are left out.", "A reflectance is a flat surface's at normal incidence, and the colour is that of its mirror reflection in daylight. They and ε are means over polarisations. The film is free-standing and has that mean ε, and the sunlight is AM1.5G. The sphere is far smaller than the wavelength, and a value for a range is a mean over photon energy.", "r²SCAN misplaces the f levels of La, so the transitions from or to them are unreliable.", "The lowest plasmon is taken as the first energy at which ε₁ rises through zero with an ε₂ under 2, or under 5 if that zero is sharp. The strongest peak of energy loss can lie far higher. Over 8 eV ε₁ often grazes zero, so the plasmon can be many eV wide, and another zero could have counted. Its energy hasn't been tested against measurement."], "values": {"unscreened_plasma_energy_of_free_electrons_eV": 3.46, "least_unscreened_plasma_energy_over_polarisations_eV": 2.04, "polarisation_of_plasmon_and_onset": "across c", "lowest_plasmon_eV": 13.35, "interband_onset_eV": null, "reflectance_percent": {"450 nm": 60, "550 nm": 62, "633 nm": 61, "650 nm": 61}, "permittivity_at_633_nm": {"ε1": -1.2, "ε2": 31}, "interband_ε2": {"0.5 eV": 65, "0.75 eV": 51, "1 eV": 40, "1.25 eV": 36, "1.5 eV": 32, "2 eV": 31, "3 eV": 17, "5 eV": 7.1}, "plasmonic_quality_−ε1/ε2_at_633_nm": 0.04, "colour_CIELAB": {"L*": 83, "a*": 0, "b*": 1, "C*": 1}, "sunlight_absorbed_by_an_opaque_piece_percent": 38, "daylight_through_a_10_nm_film_percent": 16, "width_of_hyperbolic_range_eV": 0.0, "absorption_of_a_small_sphere_in_water_um2_per_um3": {"400 to 700 nm": 12, "700 to 1350 nm": 4.1}, "mean_interband_ε2_from_800_to_2500_nm": 43}, "structure": {"cell": {"a": 4.383, "c": 10.713}, "sites": [["La", "2g", 0, 0.5, 0.2545], ["Ag", "1a", 0, 0, 0], ["Ga", "1c", 0.5, 0.5, 0.5], ["Ga", "1d", 0, 0, 0.5], ["Ga", "2g", 0, 0.5, 0.8629], ["Al", "1b", 0.5, 0.5, 0], ["Al", "2g", 0, 0.5, 0.6305]], "relaxed_in": "r²SCAN", "starting_structure": "a calculated one from the Alexandria database"}, "ground_state": {"method": "r²SCAN", "program": "dft", "energy_above_hull_meV_per_atom": 30, "magnetic_order": "none"}, "notes_on_the_results": {"notes": ["The free electrons' plasma energy is 3.46 eV (4.0 across c and 2.0 along c). The plasmon is given for light polarised across c, where the crystal conducts best. That polarisation's ε₁ first rises through zero at 1.21 eV, but with an ε₂ of 34 that is too damped to count as a plasmon. The lowest zero that is sharp, or has little loss, is the plasmon at 13.35 eV.", "For light polarised across c, the ε₂ of the transitions between bands is already over 1 at 0.3 eV, the lowest energy that is looked at, so no onset is given. A clear window, in which it stays under 1 just above the plasmon, is looked for only where the plasmon lies under 5 eV.", "At 633 nm, depending on the polarisation, it reflects 62% across c and 59% along c, a contrast of 3 points.", "The absorption of a small sphere of it in water has no strong, clear peak between 0.5 and 5 eV, but rises to 73 μm² per μm³ by 5 eV. The sphere's plasmon needs ε₁ near −3.5 and a small ε₂.", "From 0.3 eV, the lowest energy that is looked at, to 1.20 eV, ε₁ is negative for one polarisation and positive for another, and that is the widest of several such stretches. But to count as hyperbolic it has to be larger in size than ε₂ in both, and no such range is 0.05 eV wide. Within that stretch it comes nearest at 0.51 eV, where ε is −42 + 81i across c and 29 + 57i along c."]}, "run_times": {"this_property": ["r²SCAN single point with independent-particle optics (10 atoms, 294 k-points, 147-point k-mesh for the optics, 136 bands, k·p interpolation between the k-points): 74 s on 4 vCPUs (AMD EPYC)."]}}